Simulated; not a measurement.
{"series": "Dopants on 5.56% of the S sites of HfS₂ (1.7×10²¹ cm⁻³)", "what_changes": "the dopant", "about": "These values are gathered from the members' own records, and the series may have further members that aren't given here. A pair of members is compared in the methods that have both. The methods disagree on it if two put it in opposite orders, each by more than any stated margin, and it's otherwise too close to tell if one is within that margin. Signs are counted likewise. A percentage is null where the mean size is within the margin. Agreement between methods doesn't show that they're right.", "quantities": [{"quantity": "free electrons for each dopant, with holes negative", "methods_and_checks": ["Plane-wave PAW calculations in VASP 6.6.1 (our patched build) of ordered supercells with the undoped lattice, on r²SCAN's structures (with rVV10 in a layered host), with no spin–orbit coupling. Our own script unfolds their bands onto the host's."], "members": [{"member": "N", "HSE06": -1.0, "r²SCAN": -1.0, "TASK": -1.0, "LAK": -1.0}, {"member": "P", "note": "In HSE06, TASK and LAK it has a moment. In r²SCAN its carriers are neither clearly free nor clearly bound. In HSE06, r²SCAN and LAK a band edge isn't well defined.", "HSE06": 0.0, "TASK": -1.0, "LAK": -1.0}, {"member": "Cl", "HSE06": 1.0, "r²SCAN": 1.0, "TASK": 1.0, "LAK": 1.0}, {"member": "As", "note": "In HSE06, TASK and LAK it has a moment. In r²SCAN, TASK and LAK its carriers are neither clearly free nor clearly bound. In HSE06, r²SCAN, TASK and LAK a band edge isn't well defined.", "HSE06": 0.0}, {"member": "Br", "note": "In HSE06 it has a moment. ", "HSE06": 1.0, "r²SCAN": 1.0, "TASK": 1.0, "LAK": 1.0}], "agreement": {"margin": 0.15, "all methods": {"on_each_member's_sign": {"agree": 3, "disagree": 0, "too_close_to_tell": 1}, "on_each_pair's_order": {"agree": 4, "disagree": 0, "too_close_to_tell": 2}}, "TASK against HSE06": {"on_each_member's_sign": {"agree": 3, "disagree": 0, "too_close_to_tell": 1}, "on_each_pair's_order": {"agree": 4, "disagree": 0, "too_close_to_tell": 2}, "mean_difference": -0.25, "mean_absolute_difference_as_percent_of_the_mean_size": 33.3, "mean_absolute_difference_in_changes_between_members_as_percent_of_their_mean_size": 42.9}, "LAK against HSE06": {"on_each_member's_sign": {"agree": 3, "disagree": 0, "too_close_to_tell": 1}, "on_each_pair's_order": {"agree": 4, "disagree": 0, "too_close_to_tell": 2}, "mean_difference": -0.25, "mean_absolute_difference_as_percent_of_the_mean_size": 33.3, "mean_absolute_difference_in_changes_between_members_as_percent_of_their_mean_size": 42.9}, "r²SCAN against HSE06": {"on_each_member's_sign": {"agree": 3, "disagree": 0}, "on_each_pair's_order": {"agree": 2, "disagree": 0, "too_close_to_tell": 1}, "mean_difference": 0.0, "mean_absolute_difference_as_percent_of_the_mean_size": 0.0, "mean_absolute_difference_in_changes_between_members_as_percent_of_their_mean_size": 0.0}}}, {"quantity": "the change in the gap between the host's band edges, at the undoped lattice, in eV", "methods_and_checks": ["Plane-wave PAW calculations in VASP 6.6.1 (our patched build) of ordered supercells with the undoped lattice, on r²SCAN's structures (with rVV10 in a layered host), with no spin–orbit coupling. Our own script unfolds their bands onto the host's. None of these functionals has the carriers' dynamical screening, which narrows a real doped crystal's gap, and only the hybrid has part of their exchange. The gap's narrowing by carriers missed our check: for Si in β-Ga₂O₃ and Zn in GaAs, HSE06 gave only about 12% of that inferred from measurements, and the meta-GGAs about 5%. For 11 isovalent dopants in tetrahedral hosts and In₂O₃, HSE06's change of gap, with the lattice free, always had the measured sign, and a median error of 0.02 eV, or 18% (15 to 34% in the meta-GGAs). It missed our check on the differences between one host's dopants. The array's shape matters. For 147 dopants in two shapes of cell, scaled to one concentration, r²SCAN's change of gap differed by a median of 0.012 eV (28% of it), and for one in ten by over 0.04 eV, or more than its own size. The edges are the host's own, at a point 0.17 Å⁻¹ from Γ and at L, and each is the mean of any states that the dopant splits, at one k-point of the cell. Its own states, a split-off one or another valley may lie further into the gap."], "members": [{"member": "N", "HSE06": 0.211, "r²SCAN": 0.265, "TASK": 0.278, "LAK": 0.261}, {"member": "P", "note": "In HSE06, TASK and LAK it has a moment. In r²SCAN its carriers are neither clearly free nor clearly bound. In HSE06, r²SCAN and LAK a band edge isn't well defined.", "TASK": -0.345}, {"member": "Cl", "HSE06": 0.089, "r²SCAN": 0.124, "TASK": 0.104, "LAK": 0.122}, {"member": "As", "note": "In HSE06, TASK and LAK it has a moment. In r²SCAN, TASK and LAK its carriers are neither clearly free nor clearly bound. In HSE06, r²SCAN, TASK and LAK a band edge isn't well defined."}, {"member": "Br", "note": "In HSE06 it has a moment. ", "HSE06": 0.067, "r²SCAN": 0.102, "TASK": 0.08, "LAK": 0.101}], "agreement": {"margin": 0.01, "all methods": {"on_each_member's_sign": {"agree": 3, "disagree": 0}, "on_each_pair's_order": {"agree": 3, "disagree": 0}}, "HSE06 against TASK": {"on_each_member's_sign": {"agree": 3, "disagree": 0}, "on_each_pair's_order": {"agree": 3, "disagree": 0}, "mean_difference": -0.0317, "mean_absolute_difference_as_percent_of_the_mean_size": 20.6, "mean_absolute_difference_in_changes_between_members_as_percent_of_their_mean_size": 27.3}, "r²SCAN against TASK": {"on_each_member's_sign": {"agree": 3, "disagree": 0}, "on_each_pair's_order": {"agree": 3, "disagree": 0}, "mean_difference": 0.00967, "mean_absolute_difference_as_percent_of_the_mean_size": 11.9, "mean_absolute_difference_in_changes_between_members_as_percent_of_their_mean_size": 17.7}, "LAK against TASK": {"on_each_member's_sign": {"agree": 3, "disagree": 0}, "on_each_pair's_order": {"agree": 3, "disagree": 0}, "mean_difference": 0.00733, "mean_absolute_difference_as_percent_of_the_mean_size": 12.1, "mean_absolute_difference_in_changes_between_members_as_percent_of_their_mean_size": 19.2}}}, {"quantity": "the change in the gap once the lattice is free, in eV", "methods_and_checks": ["Plane-wave PAW calculations in VASP 6.6.1 (our patched build) of ordered supercells with the undoped lattice, on r²SCAN's structures (with rVV10 in a layered host), with no spin–orbit coupling. Our own script unfolds their bands onto the host's. None of these functionals has the carriers' dynamical screening, which narrows a real doped crystal's gap, and only the hybrid has part of their exchange. The gap's narrowing by carriers missed our check: for Si in β-Ga₂O₃ and Zn in GaAs, HSE06 gave only about 12% of that inferred from measurements, and the meta-GGAs about 5%. For 11 isovalent dopants in tetrahedral hosts and In₂O₃, HSE06's change of gap, with the lattice free, always had the measured sign, and a median error of 0.02 eV, or 18% (15 to 34% in the meta-GGAs). It missed our check on the differences between one host's dopants. The array's shape matters. For 147 dopants in two shapes of cell, scaled to one concentration, r²SCAN's change of gap differed by a median of 0.012 eV (28% of it), and for one in ten by over 0.04 eV, or more than its own size. The edges are the host's own, at a point 0.17 Å⁻¹ from Γ and at L, and each is the mean of any states that the dopant splits, at one k-point of the cell. Its own states, a split-off one or another valley may lie further into the gap. To that is added the undoped host's change of gap, in r²SCAN+rVV10, under the strain that would free the doped cell."], "members": [{"member": "N", "HSE06": 0.102, "r²SCAN": 0.156, "TASK": 0.169, "LAK": 0.152}, {"member": "P", "note": "In HSE06, TASK and LAK it has a moment. In r²SCAN its carriers are neither clearly free nor clearly bound. In HSE06, r²SCAN and LAK a band edge isn't well defined.", "TASK": -0.419}, {"member": "Cl", "HSE06": 0.088, "r²SCAN": 0.123, "TASK": 0.103, "LAK": 0.121}, {"member": "As", "note": "In HSE06, TASK and LAK it has a moment. In r²SCAN, TASK and LAK its carriers are neither clearly free nor clearly bound. In HSE06, r²SCAN, TASK and LAK a band edge isn't well defined."}, {"member": "Br", "note": "In HSE06 it has a moment. ", "HSE06": 0.112, "r²SCAN": 0.147, "TASK": 0.125, "LAK": 0.146}], "agreement": {"margin": 0.01, "all methods": {"on_each_member's_sign": {"agree": 3, "disagree": 0}, "on_each_pair's_order": {"agree": 2, "disagree": 0, "too_close_to_tell": 1}}, "HSE06 against TASK": {"on_each_member's_sign": {"agree": 3, "disagree": 0}, "on_each_pair's_order": {"agree": 2, "disagree": 0, "too_close_to_tell": 1}, "mean_difference": -0.0317, "mean_absolute_difference_as_percent_of_the_mean_size": 23.9, "mean_absolute_difference_in_changes_between_members_as_percent_of_their_mean_size": 81.8}, "r²SCAN against TASK": {"on_each_member's_sign": {"agree": 3, "disagree": 0}, "on_each_pair's_order": {"agree": 2, "disagree": 0, "too_close_to_tell": 1}, "mean_difference": 0.00967, "mean_absolute_difference_as_percent_of_the_mean_size": 13.9, "mean_absolute_difference_in_changes_between_members_as_percent_of_their_mean_size": 53.0}, "LAK against TASK": {"on_each_member's_sign": {"agree": 3, "disagree": 0}, "on_each_pair's_order": {"agree": 2, "disagree": 0, "too_close_to_tell": 1}, "mean_difference": 0.00733, "mean_absolute_difference_as_percent_of_the_mean_size": 14.1, "mean_absolute_difference_in_changes_between_members_as_percent_of_their_mean_size": 57.6}}}, {"quantity": "the lattice's mean linear strain over the dopants' density, in Å³", "methods_and_checks": ["r²SCAN+rVV10 in VASP 6.6.1 (our patched build): the stress of an ordered supercell, relaxed at the undoped lattice, over the host's stiffness. Against measured lattices, for 17 dopants in Si, Ge, diamond, GaAs, GaSb and two oxides, the median error in the strain over the dopants' density was 0.25 Å³, or 9%, with every sign right, which passed our check. In those oxides, Nb's in SrTiO₃ was 1% too large, and Sn's in In₂O₃ 37% too small. It has no layered host."], "members": [{"member": "N", "r²SCAN+rVV10": -5.18}, {"member": "P", "note": "In HSE06, TASK and LAK it has a moment. In r²SCAN its carriers are neither clearly free nor clearly bound. In HSE06, r²SCAN and LAK a band edge isn't well defined.", "r²SCAN+rVV10": -3.07}, {"member": "Cl", "r²SCAN+rVV10": -0.33}, {"member": "As", "note": "In HSE06, TASK and LAK it has a moment. In r²SCAN, TASK and LAK its carriers are neither clearly free nor clearly bound. In HSE06, r²SCAN, TASK and LAK a band edge isn't well defined.", "r²SCAN+rVV10": -2.11}, {"member": "Br", "note": "In HSE06 it has a moment. ", "r²SCAN+rVV10": 1.89}]}, {"quantity": "the strain across c over the dopants' density, in Å³", "methods_and_checks": ["r²SCAN+rVV10 in VASP 6.6.1 (our patched build): the stress of an ordered supercell, relaxed at the undoped lattice, over the host's stiffness. Against measured lattices, for 17 dopants in Si, Ge, diamond, GaAs, GaSb and two oxides, the median error in the strain over the dopants' density was 0.25 Å³, or 9%, with every sign right, which passed our check. In those oxides, Nb's in SrTiO₃ was 1% too large, and Sn's in In₂O₃ 37% too small. It has no layered host."], "members": [{"member": "N", "r²SCAN+rVV10": -2.22}, {"member": "P", "note": "In HSE06, TASK and LAK it has a moment. In r²SCAN its carriers are neither clearly free nor clearly bound. In HSE06, r²SCAN and LAK a band edge isn't well defined.", "r²SCAN+rVV10": 1.1}, {"member": "Cl", "r²SCAN+rVV10": -1.79}, {"member": "As", "note": "In HSE06, TASK and LAK it has a moment. In r²SCAN, TASK and LAK its carriers are neither clearly free nor clearly bound. In HSE06, r²SCAN, TASK and LAK a band edge isn't well defined.", "r²SCAN+rVV10": 1.54}, {"member": "Br", "note": "In HSE06 it has a moment. ", "r²SCAN+rVV10": -0.61}]}, {"quantity": "the strain along c over the dopants' density, in Å³", "methods_and_checks": ["r²SCAN+rVV10 in VASP 6.6.1 (our patched build): the stress of an ordered supercell, relaxed at the undoped lattice, over the host's stiffness. Against measured lattices, for 17 dopants in Si, Ge, diamond, GaAs, GaSb and two oxides, the median error in the strain over the dopants' density was 0.25 Å³, or 9%, with every sign right, which passed our check. In those oxides, Nb's in SrTiO₃ was 1% too large, and Sn's in In₂O₃ 37% too small. It has no layered host."], "members": [{"member": "N", "r²SCAN+rVV10": -11.1}, {"member": "P", "note": "In HSE06, TASK and LAK it has a moment. In r²SCAN its carriers are neither clearly free nor clearly bound. In HSE06, r²SCAN and LAK a band edge isn't well defined.", "r²SCAN+rVV10": -11.4}, {"member": "Cl", "r²SCAN+rVV10": 2.6}, {"member": "As", "note": "In HSE06, TASK and LAK it has a moment. In r²SCAN, TASK and LAK its carriers are neither clearly free nor clearly bound. In HSE06, r²SCAN, TASK and LAK a band edge isn't well defined.", "r²SCAN+rVV10": -9.42}, {"member": "Br", "note": "In HSE06 it has a moment. ", "r²SCAN+rVV10": 6.89}]}, {"quantity": "the gap between the cell's own filled and empty bands, at the undoped lattice, in eV", "methods_and_checks": ["Plane-wave PAW calculations in VASP 6.6.1 (our patched build) of ordered supercells with the undoped lattice, on r²SCAN's structures (with rVV10 in a layered host), with no spin–orbit coupling. Our own script unfolds their bands onto the host's. It's over the k-points that were run, and counts the dopant's own bands. It's negative where they overlap, and isn't given where the carriers are clearly free or a band is partly filled."], "members": [{"member": "P", "note": "In HSE06, TASK and LAK it has a moment. In r²SCAN its carriers are neither clearly free nor clearly bound. In HSE06, r²SCAN and LAK a band edge isn't well defined.", "HSE06": 0.427}, {"member": "As", "note": "In HSE06, TASK and LAK it has a moment. In r²SCAN, TASK and LAK its carriers are neither clearly free nor clearly bound. In HSE06, r²SCAN, TASK and LAK a band edge isn't well defined.", "HSE06": 0.401, "LAK": -0.212}, {"member": "Br", "note": "In HSE06 it has a moment. "}]}, {"quantity": "the electrons' optical mass, in free electron masses", "methods_and_checks": ["Plane-wave PAW calculations in VASP 6.6.1 (our patched build) of ordered supercells with the undoped lattice, on r²SCAN's structures (with rVV10 in a layered host), with no spin–orbit coupling. Our own script unfolds their bands onto the host's. The masses missed our check against measured plasma energies: for 10 pairs of host and dopant, HSE06's median error was 32%, and the meta-GGAs' 19 to 34%. In HSE06, Mo in In₂O₃ got no mass, and counts as a miss. P in Ge was within 1%, Sn in In₂O₃ about 10% too light, C in GaAs 45% too heavy, and Nb in SrTiO₃ 65% too light. Two labs' masses for Al in ZnO themselves differ by a factor of 1.8. Between two shapes of cell, for 120 donors and acceptors in r²SCAN, the dopant's effect on the Fermi level differed by a median of 0.006 eV (2% of its depth), and for one in ten by over 0.04 eV (9%). Its effect on the mass differed by under 4% of the mass for nine in ten."], "members": [{"member": "Cl", "HSE06": 0.712, "r²SCAN": 0.773, "TASK": 0.784, "LAK": 0.807}, {"member": "Br", "note": "In HSE06 it has a moment. ", "HSE06": 0.704, "r²SCAN": 0.757, "TASK": 0.769, "LAK": 0.789}], "agreement": {"margin": 0.06, "all methods": {"on_each_member's_sign": {"agree": 2, "disagree": 0}, "on_each_pair's_order": {"agree": 0, "disagree": 0, "too_close_to_tell": 1}}, "r²SCAN against HSE06": {"on_each_member's_sign": {"agree": 2, "disagree": 0}, "on_each_pair's_order": {"agree": 0, "disagree": 0, "too_close_to_tell": 1}, "mean_difference": 0.057, "mean_absolute_difference_as_percent_of_the_mean_size": 8.1, "mean_absolute_difference_in_changes_between_members_as_percent_of_their_mean_size": null}, "TASK against HSE06": {"on_each_member's_sign": {"agree": 2, "disagree": 0}, "on_each_pair's_order": {"agree": 0, "disagree": 0, "too_close_to_tell": 1}, "mean_difference": 0.0685, "mean_absolute_difference_as_percent_of_the_mean_size": 9.7, "mean_absolute_difference_in_changes_between_members_as_percent_of_their_mean_size": null}, "LAK against HSE06": {"on_each_member's_sign": {"agree": 2, "disagree": 0}, "on_each_pair's_order": {"agree": 0, "disagree": 0, "too_close_to_tell": 1}, "mean_difference": 0.09, "mean_absolute_difference_as_percent_of_the_mean_size": 12.7, "mean_absolute_difference_in_changes_between_members_as_percent_of_their_mean_size": null}}}, {"quantity": "the electrons' optical mass over that of the undoped host's rigid bands with as many, less one, in %", "methods_and_checks": ["Plane-wave PAW calculations in VASP 6.6.1 (our patched build) of ordered supercells with the undoped lattice, on r²SCAN's structures (with rVV10 in a layered host), with no spin–orbit coupling. Our own script unfolds their bands onto the host's. Between two shapes of cell, for 120 donors and acceptors in r²SCAN, the dopant's effect on the Fermi level differed by a median of 0.006 eV (2% of its depth), and for one in ten by over 0.04 eV (9%). Its effect on the mass differed by under 4% of the mass for nine in ten."], "members": [{"member": "Cl", "HSE06": 5.0, "r²SCAN": 7.0, "TASK": 7.0, "LAK": 8.0}, {"member": "Br", "note": "In HSE06 it has a moment. ", "HSE06": 4.0, "r²SCAN": 5.0, "TASK": 5.0, "LAK": 5.0}], "agreement": {"margin": 8.0, "all methods": {"on_each_member's_sign": {"agree": 0, "disagree": 0, "too_close_to_tell": 2}, "on_each_pair's_order": {"agree": 0, "disagree": 0, "too_close_to_tell": 1}}, "r²SCAN against HSE06": {"on_each_member's_sign": {"agree": 0, "disagree": 0, "too_close_to_tell": 2}, "on_each_pair's_order": {"agree": 0, "disagree": 0, "too_close_to_tell": 1}, "mean_difference": 1.5, "mean_absolute_difference_as_percent_of_the_mean_size": null, "mean_absolute_difference_in_changes_between_members_as_percent_of_their_mean_size": null}, "TASK against HSE06": {"on_each_member's_sign": {"agree": 0, "disagree": 0, "too_close_to_tell": 2}, "on_each_pair's_order": {"agree": 0, "disagree": 0, "too_close_to_tell": 1}, "mean_difference": 1.5, "mean_absolute_difference_as_percent_of_the_mean_size": null, "mean_absolute_difference_in_changes_between_members_as_percent_of_their_mean_size": null}, "LAK against HSE06": {"on_each_member's_sign": {"agree": 0, "disagree": 0, "too_close_to_tell": 2}, "on_each_pair's_order": {"agree": 0, "disagree": 0, "too_close_to_tell": 1}, "mean_difference": 2.0, "mean_absolute_difference_as_percent_of_the_mean_size": null, "mean_absolute_difference_in_changes_between_members_as_percent_of_their_mean_size": null}}}, {"quantity": "the scattering potential for electrons, in eV Å³", "methods_and_checks": ["Plane-wave PAW calculations in VASP 6.6.1 (our patched build) of ordered supercells with the undoped lattice, on r²SCAN's structures (with rVV10 in a layered host), with no spin–orbit coupling. Our own script unfolds their bands onto the host's. The array folds host states near the conduction edge onto each other, and the dopant's self-consistent potential mixes them. The scattering potential is the root-mean-square matrix element between those that first become nearly level, about 0.17 eV from the edge and 0.76 Å⁻¹ apart, times the cell's volume. Where a second band is nearly level at the same wavevector, the mean includes the element with it too, which may be zero by symmetry. In the Born approximation the rate of scattering between them goes as its square. It isn't a mobility, and says nothing of scattering between other states. It's left out where the dopant mixes them strongly with further levels. It hasn't been checked against measurements."], "members": [{"member": "Cl", "HSE06": 20.0, "r²SCAN": 17.0, "TASK": 18.0, "LAK": 18.0}, {"member": "Br", "note": "In HSE06 it has a moment. ", "HSE06": 31.0, "r²SCAN": 21.0, "TASK": 23.0, "LAK": 21.0}], "agreement": {"margin": 10.0, "all methods": {"on_each_member's_sign": {"agree": 2, "disagree": 0}, "on_each_pair's_order": {"agree": 0, "disagree": 0, "too_close_to_tell": 1}}, "r²SCAN against HSE06": {"on_each_member's_sign": {"agree": 2, "disagree": 0}, "on_each_pair's_order": {"agree": 0, "disagree": 0, "too_close_to_tell": 1}, "mean_difference": -6.5, "mean_absolute_difference_as_percent_of_the_mean_size": 25.5, "mean_absolute_difference_in_changes_between_members_as_percent_of_their_mean_size": 63.6}, "TASK against HSE06": {"on_each_member's_sign": {"agree": 2, "disagree": 0}, "on_each_pair's_order": {"agree": 0, "disagree": 0, "too_close_to_tell": 1}, "mean_difference": -5.0, "mean_absolute_difference_as_percent_of_the_mean_size": 19.6, "mean_absolute_difference_in_changes_between_members_as_percent_of_their_mean_size": 54.5}, "LAK against HSE06": {"on_each_member's_sign": {"agree": 2, "disagree": 0}, "on_each_pair's_order": {"agree": 0, "disagree": 0, "too_close_to_tell": 1}, "mean_difference": -6.0, "mean_absolute_difference_as_percent_of_the_mean_size": 23.5, "mean_absolute_difference_in_changes_between_members_as_percent_of_their_mean_size": 72.7}}}]}